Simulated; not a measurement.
{"formula": "HfSnO4", "space_group": "I4_1md", "property": "phonon spectrum", "method": {"name": "harmonic phonons by finite displacements in r²SCAN", "program": "The DFT code for the forces and phonopy 4.13 for the interpolation, with our own scripts for the force constants and sums", "known_error": "In our tests of r²SCAN on insulators without moments, the highest optical frequency at Γ, without any longitudinal shift, was typically 1.3% from the measured one (91 crystals) and the entropy at 298 K 1.2% (62), with nine in ten within about 6 and 4%, but one soft polar mode was 30% too low."}, "notes": ["The force constants are from frozen waves at 4 distinct wavevectors, on a superlattice that is at least 11 Å across.", "The LO–TO splitting is from Born charges and ε∞ found by perturbation theory with r²SCAN.", "The sums over the modes are given whether or not the crystal survives to each temperature, and leave out anharmonicity and thermal expansion.", "An instability between the calculated wavevectors could be missed, as could a weak one to a uniform strain.", "The Debye temperature is that of a Debye spectrum with the same mean frequency, and can lie far from the usual one, which rests on the sound waves.", "The dispersion's lines are in the reciprocal axes of the conventional cell, and run from Γ up to the wave that doubles the primitive cell. A point with * is interpolated, which is least sure for the lowest branches, and can make a real mode imaginary. At ζ = 0 the longitudinal modes have their shift for that direction.", "Wavevectors q are in the reciprocal axes of the conventional cell.", "The values leave out spin–orbit coupling.", "The remaining notes are on the crystal's structure and ground state.", "The gap in r²SCAN is typically 20 to 30% too narrow, by our tests."], "caution": "The crystal's structure or ground state is in some doubt; see the notes after the results.", "values": {"has_imaginary_modes": false, "highest_frequency_cm-1": 788, "optical_frequencies_at_gamma_cm-1": [75, 75, 118, 127, 178, 178, 225, 225, 248, 249, 249, 250, 260, 260, 262, 273, 375, 388, 450, 450, 483, 491, 497, 497, 511, 521, 521, 556, 556, 620, 679, 702, 788], "frequencies_at_zone_boundary_cm-1": {"q = (0, 0, 1)": [57, 57, 97, 97, 109, 109, 168, 168, 209, 209, 264, 264, 268, 268, 275, 275, 283, 283, 346, 346, 440, 440, 455, 455, 481, 481, 512, 512, 562, 562, 577, 577, 671, 671, 762, 762], "q = (1/2, 0, 1/2)": [60, 91, 108, 118, 131, 161, 170, 182, 191, 213, 214, 223, 243, 247, 250, 266, 270, 291, 330, 346, 408, 432, 433, 497, 500, 502, 510, 516, 548, 566, 579, 626, 675, 694, 726, 763], "q = (1/2, 1/2, 0)": [89, 89, 98, 98, 131, 131, 152, 152, 183, 183, 228, 228, 253, 253, 279, 279, 291, 291, 359, 359, 414, 414, 471, 471, 482, 482, 497, 497, 576, 576, 630, 630, 653, 653, 762, 762]}, "dispersion_cm-1": {"(ζ, 0, 0)": {"ζ = 0": [0, 0, 0, 75, 78, 118, 127, 178, 181, 225, 241, 248, 249, 250, 250, 260, 262, 273, 346, 375, 388, 450, 451, 483, 491, 497, 511, 511, 521, 540, 556, 620, 679, 702, 733, 788], "ζ = 1/2*": [56, 73, 95, 95, 106, 133, 160, 168, 174, 186, 239, 255, 259, 261, 269, 271, 278, 290, 346, 371, 396, 447, 456, 467, 479, 493, 497, 512, 548, 561, 584, 632, 656, 683, 749, 778], "ζ = 1": [57, 57, 97, 97, 109, 109, 168, 168, 209, 209, 264, 264, 268, 268, 275, 275, 283, 283, 346, 346, 440, 440, 455, 455, 481, 481, 512, 512, 562, 562, 577, 577, 671, 671, 762, 762]}, "(ζ, ζ, 0)": {"ζ = 0": [0, 0, 0, 75, 78, 118, 127, 178, 181, 225, 241, 248, 249, 250, 250, 260, 262, 273, 346, 375, 388, 450, 451, 483, 491, 497, 511, 511, 521, 540, 556, 620, 679, 702, 733, 788], "ζ = 1/4*": [58, 78, 87, 93, 102, 113, 151, 156, 157, 221, 232, 240, 249, 254, 265, 266, 279, 287, 349, 379, 384, 441, 458, 477, 478, 487, 506, 512, 539, 574, 586, 614, 671, 688, 741, 782], "ζ = 1/2": [89, 89, 98, 98, 131, 131, 152, 152, 183, 183, 228, 228, 253, 253, 279, 279, 291, 291, 359, 359, 414, 414, 471, 471, 482, 482, 497, 497, 576, 576, 630, 630, 653, 653, 762, 762]}, "(0, 0, ζ)": {"ζ = 0": [0, 0, 0, 75, 75, 118, 127, 178, 178, 225, 225, 248, 249, 249, 250, 260, 260, 271, 273, 388, 450, 450, 482, 491, 497, 497, 511, 521, 521, 556, 556, 620, 677, 679, 704, 788], "ζ = 1/2*": [62, 62, 87, 87, 166, 177, 179, 180, 180, 212, 212, 215, 233, 256, 256, 260, 260, 304, 304, 362, 428, 428, 471, 471, 496, 496, 516, 516, 550, 564, 564, 602, 661, 690, 731, 772], "ζ = 1": [57, 57, 97, 97, 109, 109, 168, 168, 209, 209, 264, 264, 268, 268, 275, 275, 283, 283, 346, 346, 440, 440, 455, 455, 481, 481, 512, 512, 562, 562, 577, 577, 671, 671, 762, 762]}}, "density_of_states": {"bin_width_cm-1": 40, "percent_of_modes": [0, 3, 9, 6, 7, 6, 14, 5, 3, 1, 5, 6, 11, 3, 5, 3, 3, 3, 3, 2]}, "mean_frequency_cm-1": 363, "mean_frequency_by_element_cm-1": {"Hf": 155, "Sn": 211, "O": 452}, "debye_temperature_of_the_mean_frequency_K": 696, "widest_gap_cm-1": 16, "branch_groups": [{"branches": 32, "range_cm-1": [0, 636], "kinetic_energy_percent": {"O": 63, "Hf": 19, "Sn": 19}}, {"branches": 4, "range_cm-1": [652, 788], "kinetic_energy_percent": {"O": 97}}], "zero_point_energy_meV_per_atom": 67.4, "vibrational_free_energy_meV_per_atom": {"50 K": 67, "100 K": 66, "200 K": 57, "298 K": 41, "600 K": -45, "1000 K": -213}, "vibrational_entropy_J_per_K_mol_atoms": {"50 K": 1.2, "100 K": 4.7, "200 K": 12.4, "298 K": 19.2, "600 K": 34.1, "1000 K": 46.2}, "isochoric_heat_capacity_J_per_K_mol_atoms": {"50 K": 2.8, "100 K": 7.7, "200 K": 14.9, "298 K": 18.9, "600 K": 23.1, "1000 K": 24.2}, "isochoric_specific_heat_at_298_K_J_per_g_K": 0.314, "mean_on_site_force_constant_N_per_m": {"Hf": 345, "Sn": 400, "O": 221}, "rms_displacement_along_one_axis_at_298_K_Å": {"Hf": 0.06, "Sn": 0.055, "O": 0.074}, "rms_displacement_along_one_axis_at_0_K_Å": {"Hf": 0.028, "Sn": 0.029, "O": 0.054}, "rms_displacement_by_axis_at_298_K_Å": {"Hf": {"c": 0.052, "perpendicular to c": 0.064}, "Sn": {"c": 0.049, "perpendicular to c": 0.058}, "O": {"c": 0.065, "perpendicular to c": 0.078}}}, "structure": {"cell": {"a": 6.788, "c": 6.439}, "sites": [["Hf", "4a", 0, 0, 0], ["Sn", "4a", 0, 0, 0.4966], ["O", "8b", 0, 0.1952, 0.7461], ["O", "8b", 0, 0.1949, 0.25]], "relaxed_in": "r²SCAN", "starting_structure": "a calculated one from the Alexandria database"}, "ground_state": {"method": "r²SCAN", "program": "dft", "energy_above_hull_meV_per_atom": 50, "magnetic_order": "none"}, "notes_on_the_results": {"notes": ["The optical frequencies at Γ are without the shift of the longitudinal modes, which takes none above the highest.", "The zone's boundary is listed only where a wave doubles the cell. The softest mode there has 77% of its kinetic energy on Hf and 18% on Sn, and moves the atoms mostly perpendicular to c. Hf moves furthest.", "The remaining notes are on the crystal's structure and ground state.", "Learned potentials relaxed some other structures of this formula and put them higher, and DFT didn't calculate them, so one may still be lower."]}, "run_times": {"this_property": ["r²SCAN single point, 13 runs (12 atoms, 128 k-points): 10 to 29 s each on 4 vCPUs (AMD EPYC), summing to 5.0 min.", "r²SCAN single point, 37 runs (24 atoms, 64 k-points): 10 to 19 s each on 16 vCPUs (AMD EPYC), summing to 8.8 min.", "r²SCAN DFPT permittivity and Born charges with their ground state (12 atoms, 4×4×4 k-mesh, further k-points of its own for the field's response): 20 s on 4 vCPUs (AMD EPYC).", "phonopy, phonon spectrum and thermal properties from given force constants (12 atoms): 4 s on 4 vCPUs (Intel Xeon).", "phonopy, phonon density of states from given force constants (12 atoms): 2 s on 4 vCPUs (Intel Xeon).", "phonopy, phonon dispersion from given force constants (12 atoms): 2 s on 4 vCPUs (Intel Xeon).", "Together these used 2.7 vCPU-hours."]}}